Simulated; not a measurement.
{"formula": "Ca4HoO(BO3)3", "space_group": "Cm", "property": "effective masses", "method": {"name": "r²SCAN without spin–orbit coupling or phonons, as the bare bands' conductivity masses, averaged over each edge's carriers at 300 K", "program": "Our DFT code and BoltzTraP2 26.3.1"}, "notes": ["A carrier's mass is the harmonic mean over directions.", "The distance to the next band is the least at one k-point, among the states within 0.1 eV of the edge.", "Real 4f levels, which are left out, can lie within the gap, and then take the place of a band edge.", "The remaining notes are on the crystal's structure and ground state.", "Ho is calculated as trivalent, with its 4f electrons held in the core, so their moment and levels are left out. Its PAW file is pslibrary's, regenerated with an added f projector that was set by agreement with VASP.", "The gap in r²SCAN is usually too narrow, but the 4f levels that are left out, above all Pr's and Tb's, can really lie inside a wide gap, and make the real one narrower still."], "caution": "Some of these results are doubtful; see the notes after them.", "values": {"electron_mass_mₑ": 0.66, "electron_masses_by_direction_mₑ": {"at 7° from c": 0.46, "along b": 0.74, "at 7° from the normal to the bc plane": 0.98}, "electron_density_of_states_mass_mₑ": 0.66, "effective_density_of_conduction_states_at_300_K_per_cm3": 1.3e+19, "conduction_bottom_at": "Γ", "distance_to_the_next_conduction_band_eV": 0.76, "hole_mass_mₑ": 4.1, "hole_masses_by_direction_mₑ": {"along b": 2.7, "at 15° from [101]": 3.2, "at 28° from [10−1]": 26}, "hole_density_of_states_mass_mₑ": 5.1, "effective_density_of_valence_states_at_300_K_per_cm3": 2.9e+20, "valence_top_at": "Γ", "distance_to_the_next_valence_band_eV": 0.13}, "structure": {"cell": {"a": 8.05, "b": 15.956, "c": 3.514, "beta": 101.18}, "sites": [["Ca", "4b", 0, 0.1119, 0], ["Ca", "4b", 0.1198, 0.317, 0.324], ["Ho", "2a", 0.3619, 0, 0.6757], ["B", "2a", 0.7306, 0, 0.3717], ["B", "4b", 0.3078, 0.1936, 0.7534], ["O", "2a", 0.1912, 0, 0.0971], ["O", "2a", 0.556, 0, 0.2751], ["O", "4b", 0.1487, 0.1731, 0.5569], ["O", "4b", 0.3172, 0.4253, 0.42], ["O", "4b", 0.331, 0.2679, 0.9529], ["O", "4b", 0.4432, 0.14, 0.7471]], "relaxed_in": "r²SCAN", "starting_structure": "a calculated one from the Open Quantum Materials Database"}, "ground_state": {"method": "r²SCAN", "program": "our DFT code", "energy_above_hull_meV_per_atom": 5, "magnetic_order_without_4f_moments": "none"}, "notes_on_the_results": {"on_the_method": {"known_error": "We have no test on bands as narrow as its holes', whose masses depend strongly on the functional, and whose real carriers often hop as small polarons."}}, "run_times": {"this_property": ["Our DFT code, r²SCAN single point with band energies, 5 runs (18 atoms, 48 k-points): from 13 s (bands at 78 k-points) to 34 s (bands at 320 k-points) on 16 vCPUs (AMD EPYC), summing to 2.1 min.", "Our DFT code, r²SCAN single point with band energies (18 atoms, 48 k-points, bands at 5 k-points): 15 s on 4 vCPUs (AMD EPYC).", "BoltzTraP2, band interpolation and Boltzmann transport (18 atoms, 4 bands, 582 irreducible k-points): 23 s on 4 vCPUs (AMD EPYC).", "Together these used 36 vCPU-minutes."]}}